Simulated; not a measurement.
{"formula": "DyMn6Sn6", "space_group": "P6/mmm", "property": "surface energy and work function", "of": {"face": "(0 0 0 1)", "terminations": ["2 Sn, with Sn at 1.47 Å beneath it as cut", "Sn, with 3 Mn at 0.83 Å beneath it as cut"]}, "method": {"name": "r²SCAN on a slab", "program": "our DFT code", "known_error": "In our r²SCAN tests on four faces of Fe and Ni, work functions were 0.25 to 1.0 eV too low, and Fe's mean surface energy matched measurement; other magnets' are untested."}, "notes": ["The slab was started in the crystal's magnetic order, and no other was tried at the face.", "The surface stress is rough: in our test on one face of a metal, it went from 0.8 to 1.9 N/m with the mesh and the thickness.", "The moments are sizes, for each element's outermost atoms, however deep those lie. Each is within a sphere whose radius is about 0.4 of its atom's shortest bond, so a change in that bond at the face changes the value by that alone.", "The cut breaks 25.3 Sn–Sn (2.93 to 3.61 Å) and 21.7 Mn–Sn (2.81 to 2.83 Å) bonds per nm², for the two new faces together.", "The slab's two sides differ, so its energy and stress are their means, and any pair of numbers is in the order of the terminations.", "The slab is bare and stoichiometric. A learned potential (PET-OMat) chose its cut and starting positions, from which r²SCAN relaxed it, with its middle held. A reconstruction may have been missed, and no other thickness was tried.", "The values leave out spin–orbit coupling.", "The remaining notes are on the crystal's structure and ground state.", "Dy is calculated as trivalent, with its 4f electrons held in the core, so their moment and levels are left out. Its PAW file is pslibrary's, regenerated with an added f projector that was set by agreement with VASP.", "The ground state's values with spin–orbit coupling are our DFT code's without it, plus the changes that VASP finds in r²SCAN, since our DFT code can't add it with our PAW files that hold 4f electrons in the core.", "r²SCAN can give a metal moments that are too large, or that the real one lacks, and can choose the wrong order.", "r²SCAN's large moments on Mn made several metals' volumes over 5% too large in our tests."], "caution": "The crystal's structure or ground state is in some doubt; see the notes after the results.", "values": {"mean_surface_energy_J_per_m2": 0.84, "work_function_eV": [4.61, 4.75], "mean_tensile_surface_stress_averaged_over_directions_N_per_m": 1.5, "outer_atoms_move_out_from_slab_middle_A": [{"Sn": 0.15}, {"Sn": 0.06}], "moment_within_spheres_of_topmost_atoms_μB": [{"Mn": 3.8}, {"Mn": 4.03}], "their_moment_within_spheres_in_the_crystal_μB": [{"Mn": 3.6}, {"Mn": 3.6}]}, "structure": {"cell": {"a": 5.649, "c": 9.076}, "sites": [["Dy", "1a", 0, 0, 0], ["Mn", "6i", 0.5, 0, 0.247], ["Sn", "2c", "1/3", "2/3", 0], ["Sn", "2d", "1/3", "2/3", 0.5], ["Sn", "2e", 0, 0, 0.3385]], "relaxed_in": "r²SCAN", "starting_structure": "a calculated one from the Materials Project", "slab": {"atoms": 52, "thickness_A": 18.2, "surface_cell": {"a": 5.66, "b": 9.77, "gamma": 90.0}}}, "ground_state": {"method": "r²SCAN", "program": "our DFT code", "energy_above_hull_meV_per_atom": 4, "magnetic_order_without_4f_moments": "antiferromagnetic", "kind_of_order_is_decided_in_this_method": false}, "notes_on_the_results": {"notes": ["The remaining notes are on the crystal's structure and ground state.", "The magnetic order is undecided, since the lowest states are too close to rank with confidence.", "In its magnetic order, a distortion strains the crystal by up to 0.5% and shifts atoms by up to 0.03 Å, which is averaged out in the structure that is given."]}, "run_times": {"this_property": ["The learned potential PET-OMat, first guess at the structure, which DFT may not use (26 atoms): 12 s on 4 vCPUs (AMD EPYC).", "The learned potential PET-OMat, screening and relaxations of candidate slabs, 3 runs (at most 96 atoms): from 34 s (1 face) to 94 s (6 faces) on 16 vCPUs (AMD EPYC), summing to 3.0 min.", "Our DFT code, r²SCAN relaxation in a fixed cell, 3 runs (spin-polarised, cell with vacuum): from 2.0 min (52 atoms, 28 k-points, 4 steps) to 6.5 min (78 atoms, 16 k-points, 6 steps) on 16 vCPUs, summing to 13 min.", "Our DFT code, r²SCAN single point, 5 runs (spin-polarised): from 2.3 min to 17 min (both of those: 52 atoms, 60 k-points, cell with vacuum) on 16 vCPUs, summing to 34 min.", "Our DFT code, r²SCAN single point (78 atoms, 36 k-points, spin-polarised, cell with vacuum): 9.2 min on 32 vCPUs (Intel Xeon).", "Together these used 18 vCPU-hours.", "These runs were for 3 cuts of its faces together."]}}